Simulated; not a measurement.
{"material": "amorphous Sc₂Ti₂O₇ on Si", "family": "amorphous insulators on silicon, germanium and other cubic channels", "design": {"channel": "Si", "host": "Ti", "guest": "Sc", "share": 0.5, "nitrogen": 0}, "what": "one periodic stack of amorphous Sc₂Ti₂O₇ and Si(001), with two interfaces", "formula": "Sc22Ti22O93Si88", "method": "A stack is periodic, with two abrupt interfaces on Si(001), and has no native oxide, interlayer, hydrogen or fixed charge. The insulator has just enough extra anions to take the electrons of the faces' cut bonds. The insulator was melted and quenched between the faces by the learned potential PET-MAD, with every mass set to 25 u, under restraints that keep the channel whole, its back bonds free of anions, the anions apart and the film unpolarised. Then r²SCAN relaxed it for up to about eight steps at one k-point, with the channel's inner planes held, and lined up the two sides by the potentials at their atoms. The insulator's edges are medians over 6 cells of the glass alone, which PET-MAD quenched and r²SCAN relaxed. They are from PBE0 with 1/ε∞ of exact exchange, in one snapshot of PET-MAD's zero-point and 300 K vibrations. The channel's edges are HSE06's at r²SCAN's lattice, with the valence edge raised as spin–orbit coupling raises r²SCAN's. The code is our DFT code, but for the channel's lattice and spin–orbit shift and the glass's ε∞, which are VASP's.", "check_against_measurements": {"summary": "This method failed its check, against internal photoemission from one group on 12 channels and photoemission from seven groups on silicon. Between channels, a change in the insulator's conduction edge over the channel's valence edge was 0.68 eV off (root mean square), where 0.5 was allowed and predicting no change gives 0.70. A change of insulator was 0.69 eV off for electrons, against 0.64, and 0.87 for holes, against 0.92. Without silica, both were about twice as far off as predicting no change. Against internal photoemission, the conduction edges of insulators other than silica lay 0.5 eV too low on silicon, on average, and 0.5 eV too high on germanium. Barriers for holes were 0.7 eV too high on average, and Al₂O₃'s and HfO₂'s on silicon 0.9 to 2.3 eV too high. Nine of the alloy channels weren't compared, SiGe among them. The channel's gap, which the barrier for electrons subtracts, is unchecked, as are the density, the permittivity and the bonds.", "properties": {}}, "caveats": ["The potential feels no long-range field, and it sets where the ions near the interface end up, and so the interface's dipole. Melting eight pairs again in r²SCAN moved their mean barriers by up to 0.7 eV, and the standard errors leave that out.", "A stack has a gap if r²SCAN gives it over 0.3 eV at its one k-point. The others are averaged in, and the mean is unsound if they are the majority.", "By our own rule, a cell is partly crystallised if its cations' strongest Bragg peak is over half a perfect crystal's. Glassy ones have 0.15 to 0.4 of it, and some lie between.", "The hybrid's gaps of these glasses can miss those of real films by about 2 eV either way. Silica's is 9.9 eV against a measured 8.9 (Afanas'ev and Stesmans, 2000)."], "against_photoemission": "This very pair wasn't compared. In the check's LaScO₃ on Si, the insulator's conduction edge over the channel's valence edge is 0.18 eV below one group's measured value, and the barrier for holes is within 0.1 eV of what follows from that group's gap of the insulator. In the check's Sc₂O₃ on Si, the insulator's conduction edge over the channel's valence edge is 0.33 eV below one group's measured value, and the barrier for holes is 0.51 eV above what follows from that group's gap of the insulator. In the check's TiO₂ on Si, the barrier for holes is 1.13 eV above one group's measured value. This design may miss by another amount.", "this_stack": {"electron_barrier_ev": 0.121, "hole_barrier_ev": 3.85, "r2scan_gap_at_one_k_point_ev": 0.072}, "mean_of_all_stacks": {"electron_barrier_ev": 0.273, "hole_barrier_ev": 3.698, "percent_with_a_gap": 50.0}, "partly_crystallised": false, "strongest_bragg_peak_of_the_cations": 0.252, "mean_atom_of_the_channel_faces": {"bonds_to_insulator_anions": 2.0, "bonds_to_insulator_cations": 0.0, "bonds_along_the_face": 0.0, "share_with_under_four_bonds": 0.0}, "largest_force_left_ev_angstrom": 0.097, "quench_ps": 14.4, "structure_from_learned_potential": {"lattice_angstrom": [[10.88, 0.0, 0.0], [0.0, 10.88, 0.0], [0.0, 0.0, 30.773]], "sites_fractional": [["Si", 0.0125, 0.0152, 0.4473], ["Si", 0.2118, 0.2335, 0.4474], ["Si", 0.9729, 0.4917, 0.4431], ["Si", 0.2707, 0.7664, 0.4445], ["Si", 0.4691, 0.9795, 0.4361], ["Si", 0.7775, 0.2757, 0.4396], ["Si", 0.5307, 0.5131, 0.4477], ["Si", 0.7279, 0.7329, 0.4437], ["Si", 0.1178, 0.3791, 0.4002], ["Si", 0.3613, 0.1323, 0.3993], ["Si", 0.1213, 0.8723, 0.4014], ["Si", 0.377, 0.6172, 0.4025], ["Si", 0.626, 0.3753, 0.398], ["Si", 0.8785, 0.1228, 0.3989], ["Si", 0.6232, 0.8742, 0.3976], ["Si", 0.8684, 0.6281, 0.3973], ["Si", 0.0005, 0.2503, 0.354], ["Si", 0.2441, 0.9987, 0.3547], ["Si", 0.9994, 0.7503, 0.3548], ["Si", 0.25, 0.4986, 0.356], ["Si", 0.4969, 0.2493, 0.3552], ["Si", 0.7499, 0.0006, 0.3546], ["Si", 0.4975, 0.7451, 0.3547], ["Si", 0.7483, 0.5004, 0.3529], ["Si", 0.125, 0.125, 0.3094], ["Si", 0.375, 0.375, 0.3094], ["Si", 0.125, 0.625, 0.3094], ["Si", 0.375, 0.875, 0.3094], ["Si", 0.625, 0.125, 0.3094], ["Si", 0.875, 0.375, 0.3094], ["Si", 0.625, 0.625, 0.3094], ["Si", 0.875, 0.875, 0.3094], ["Si", 0.0, 0.0, 0.2652], ["Si", 0.25, 0.25, 0.2652], ["Si", 0.0, 0.5, 0.2652], ["Si", 0.25, 0.75, 0.2652], ["Si", 0.5, 0.0, 0.2652], ["Si", 0.75, 0.25, 0.2652], ["Si", 0.5, 0.5, 0.2652], ["Si", 0.75, 0.75, 0.2652], ["Si", 0.125, 0.375, 0.221], ["Si", 0.375, 0.125, 0.221], ["Si", 0.125, 0.875, 0.221], ["Si", 0.375, 0.625, 0.221], ["Si", 0.625, 0.375, 0.221], ["Si", 0.875, 0.125, 0.221], ["Si", 0.625, 0.875, 0.221], ["Si", 0.875, 0.625, 0.221], ["Si", 0.0, 0.25, 0.1768], ["Si", 0.25, 0.0, 0.1768], ["Si", 0.0, 0.75, 0.1768], ["Si", 0.25, 0.5, 0.1768], ["Si", 0.5, 0.25, 0.1768], ["Si", 0.75, 0.0, 0.1768], ["Si", 0.5, 0.75, 0.1768], ["Si", 0.75, 0.5, 0.1768], ["Si", 0.125, 0.125, 0.1326], ["Si", 0.375, 0.375, 0.1326], ["Si", 0.125, 0.625, 0.1326], ["Si", 0.375, 0.875, 0.1326], ["Si", 0.625, 0.125, 0.1326], ["Si", 0.875, 0.375, 0.1326], ["Si", 0.625, 0.625, 0.1326], ["Si", 0.875, 0.875, 0.1326], ["Si", 0.0103, 0.994, 0.0891], ["Si", 0.2471, 0.2526, 0.0857], ["Si", 0.0037, 0.5015, 0.0861], ["Si", 0.2514, 0.7464, 0.0879], ["Si", 0.5, 0.0028, 0.0871], ["Si", 0.7519, 0.2479, 0.0879], ["Si", 0.5085, 0.4944, 0.0883], ["Si", 0.7504, 0.7477, 0.0864], ["Si", 0.1382, 0.3921, 0.0383], ["Si", 0.3673, 0.1204, 0.0413], ["Si", 0.1299, 0.8697, 0.0415], ["Si", 0.3905, 0.628, 0.0469], ["Si", 0.6284, 0.3687, 0.0406], ["Si", 0.8921, 0.1273, 0.0482], ["Si", 0.6352, 0.8859, 0.0429], ["Si", 0.8755, 0.6205, 0.0402], ["Si", 0.995, 0.2683, 0.0017], ["Si", 0.2742, 0.9671, 0.9937], ["Si", 0.9795, 0.7707, 0.998], ["Si", 0.2999, 0.5011, 0.9942], ["Si", 0.4785, 0.2597, 0.9988], ["Si", 0.7878, 0.9936, 0.0014], ["Si", 0.4957, 0.7705, 0.0021], ["Si", 0.7773, 0.468, 0.9948], ["Ti", 0.2208, 0.6224, 0.6464], ["Ti", 0.3518, 0.4931, 0.7403], ["Sc", 0.3915, 0.7501, 0.8159], ["O", 0.5335, 0.4562, 0.8986], ["Ti", 0.0622, 0.828, 0.6143], ["O", 0.6169, 0.5624, 0.676], ["O", 0.1456, 0.9327, 0.7339], ["O", 0.6947, 0.295, 0.6825], ["O", 0.9271, 0.7447, 0.6527], ["O", 0.5053, 0.2045, 0.9507], ["O", 0.0354, 0.2078, 0.9556], ["O", 0.3492, 0.4299, 0.5623], ["Ti", 0.5329, 0.6624, 0.6262], ["Sc", 0.2533, 0.9446, 0.883], ["Sc", 0.5989, 0.705, 0.7281], ["Sc", 0.3443, 0.1619, 0.8119], ["Ti", 0.7884, 0.46, 0.7747], ["O", 0.2285, 0.72, 0.4914], ["O", 0.9963, 0.7703, 0.5622], ["O", 0.4697, 0.6127, 0.7714], ["Ti", 0.7072, 0.2116, 0.8247], ["O", 0.9379, 0.3533, 0.8927], ["Ti", 0.5208, 0.9787, 0.7809], ["O", 0.7896, 0.0641, 0.8169], ["Ti", 0.6902, 0.514, 0.8886], ["O", 0.71, 0.23, 0.8814], ["O", 0.9444, 0.4516, 0.7943], ["O", 0.7766, 0.7824, 0.4896], ["Sc", 0.798, 0.9528, 0.7593], ["O", 0.2433, 0.7614, 0.7835], ["O", 0.0261, 0.7211, 0.9513], ["O", 0.5338, 0.3325, 0.6164], ["O", 0.8699, 0.348, 0.9842], ["O", 0.7182, 0.2196, 0.4842], ["Sc", 0.4209, 0.3158, 0.9107], ["Ti", 0.6612, 0.4297, 0.641], ["O", 0.0615, 0.2539, 0.5753], ["O", 0.1183, 0.1194, 0.4565], ["O", 0.5178, 0.0455, 0.4803], ["O", 0.1056, 0.5715, 0.8664], ["O", 0.0987, 0.5146, 0.6463], ["O", 0.9546, 0.9714, 0.4926], ["O", 0.4137, 0.1144, 0.7469], ["Ti", 0.4341, 0.1893, 0.6087], ["O", 0.6309, 0.8567, 0.7977], ["O", 0.0088, 0.0229, 0.7912], ["O", 0.7422, 0.511, 0.9454], ["O", 0.489, 0.7958, 0.5871], ["O", 0.4564, 0.8595, 0.7406], ["Ti", 0.8948, 0.6661, 0.7049], ["O", 0.3632, 0.7972, 0.8803], ["O", 0.9611, 0.1025, 0.8829], ["O", 0.8788, 0.8791, 0.9884], ["O", 0.1834, 0.9644, 0.5991], ["Sc", 0.8545, 0.876, 0.5345], ["Ti", 0.0485, 0.074, 0.7359], ["O", 0.8137, 0.4406, 0.6212], ["O", 0.0118, 0.6961, 0.74], ["O", 0.8593, 0.5966, 0.8651], ["O", 0.219, 0.7315, 0.5919], ["O", 0.3895, 0.332, 0.841], ["O", 0.85, 0.8494, 0.8786], ["O", 0.1524, 0.7681, 0.6657], ["O", 0.6941, 0.0096, 0.5451], ["O", 0.2668, 0.3594, 0.7109], ["Ti", 0.2946, 0.1936, 0.7093], ["O", 0.5979, 0.5368, 0.589], ["O", 0.3862, 0.377, 0.9817], ["O", 0.8757, 0.3802, 0.4559], ["O", 0.2017, 0.1874, 0.7661], ["O", 0.6922, 0.4226, 0.8296], ["Ti", 0.2428, 0.4578, 0.8538], ["Ti", 0.6156, 0.9228, 0.5904], ["O", 0.544, 0.7043, 0.9589], ["O", 0.5568, 0.1588, 0.8068], ["O", 0.2951, 0.6194, 0.7054], ["Sc", 0.5146, 0.9704, 0.684], ["O", 0.6365, 0.0371, 0.7336], ["Ti", 0.6117, 0.1321, 0.5154], ["O", 0.9046, 0.016, 0.7095], ["O", 0.1138, 0.4745, 0.5602], ["O", 0.7616, 0.0762, 0.9593], ["O", 0.5162, 0.4557, 0.4963], ["Sc", 0.9962, 0.729, 0.8904], ["O", 0.9804, 0.2478, 0.737], ["O", 0.3514, 0.8989, 0.6616], ["O", 0.1618, 0.1258, 0.6831], ["O", 0.5675, 0.7877, 0.6692], ["O", 0.3867, 0.8683, 0.989], ["O", 0.8867, 0.8311, 0.7986], ["O", 0.959, 0.2618, 0.652], ["Sc", 0.4336, 0.6505, 0.9117], ["O", 0.0855, 0.8705, 0.8562], ["O", 0.4464, 0.0209, 0.5925], ["Sc", 0.1087, 0.2291, 0.8935], ["Ti", 0.9754, 0.4663, 0.8544], ["O", 0.6161, 0.6502, 0.8659], ["Sc", 0.5802, 0.2291, 0.7333], ["O", 0.7294, 0.6157, 0.7727], ["Sc", 0.0741, 0.8328, 0.784], ["O", 0.3012, 0.5797, 0.9498], ["O", 0.486, 0.3821, 0.7551], ["Sc", 0.9916, 0.4071, 0.6088], ["O", 0.3936, 0.9694, 0.8198], ["Sc", 0.2731, 0.8088, 0.7172], ["Sc", 0.7535, 0.7419, 0.8314], ["O", 0.3885, 0.5985, 0.6315], ["Ti", 0.5056, 0.4166, 0.5554], ["O", 0.2402, 0.3666, 0.9046], ["Sc", 0.0886, 0.1231, 0.6206], ["O", 0.3743, 0.8739, 0.4524], ["O", 0.2764, 0.2217, 0.6001], ["O", 0.7487, 0.8278, 0.5946], ["O", 0.8607, 0.4778, 0.7139], ["O", 0.4382, 0.161, 0.6701], ["Ti", 0.8652, 0.3086, 0.6968], ["O", 0.5132, 0.2335, 0.5476], ["O", 0.2474, 0.4765, 0.7853], ["Ti", 0.2044, 0.3335, 0.5524], ["O", 0.6252, 0.6275, 0.4536], ["O", 0.2296, 0.9935, 0.9446], ["O", 0.9633, 0.9715, 0.6202], ["Ti", 0.9252, 0.9759, 0.8475], ["Sc", 0.8435, 0.2016, 0.9247], ["Sc", 0.5052, 0.4696, 0.8184], ["O", 0.2367, 0.2899, 0.4959], ["O", 0.7753, 0.7949, 0.7153], ["O", 0.0195, 0.5645, 0.4848], ["Sc", 0.1139, 0.6464, 0.5319], ["O", 0.3694, 0.5758, 0.8498], ["O", 0.2448, 0.1247, 0.8659], ["O", 0.1135, 0.3432, 0.835], ["Ti", 0.3306, 0.882, 0.6046], ["Sc", 0.1103, 0.351, 0.7678], ["O", 0.6562, 0.003, 0.6412], ["O", 0.7431, 0.291, 0.7641], ["Sc", 0.8183, 0.9012, 0.6556]]}, "structure_after_r2scan": {"lattice_angstrom": [[10.88, 0.0, 0.0], [0.0, 10.88, 0.0], [0.0, 0.0, 30.773]], "sites_fractional": [["Si", 0.017, 0.0173, 0.4459], ["Si", 0.2171, 0.2316, 0.4444], ["Si", 0.973, 0.4928, 0.4407], ["Si", 0.2764, 0.7689, 0.4433], ["Si", 0.4724, 0.9808, 0.4358], ["Si", 0.7812, 0.277, 0.4395], ["Si", 0.533, 0.5151, 0.4469], ["Si", 0.7288, 0.733, 0.4426], ["Si", 0.1204, 0.3797, 0.3999], ["Si", 0.3654, 0.1318, 0.3983], ["Si", 0.1241, 0.8725, 0.4013], ["Si", 0.3797, 0.6182, 0.4022], ["Si", 0.6278, 0.3752, 0.3986], ["Si", 0.8799, 0.1236, 0.399], ["Si", 0.6248, 0.8752, 0.3975], ["Si", 0.8681, 0.6294, 0.3962], ["Si", 0.0014, 0.2509, 0.3539], ["Si", 0.2455, 0.9988, 0.3543], ["Si", 0.0007, 0.7515, 0.3545], ["Si", 0.2516, 0.4999, 0.3556], ["Si", 0.4991, 0.2506, 0.3547], ["Si", 0.7511, 0.0015, 0.3544], ["Si", 0.4992, 0.7459, 0.3545], ["Si", 0.7482, 0.5004, 0.3527], ["Si", 0.125, 0.125, 0.3094], ["Si", 0.375, 0.375, 0.3094], ["Si", 0.125, 0.625, 0.3094], ["Si", 0.375, 0.875, 0.3094], ["Si", 0.625, 0.125, 0.3094], ["Si", 0.875, 0.375, 0.3094], ["Si", 0.625, 0.625, 0.3094], ["Si", 0.875, 0.875, 0.3094], ["Si", 0.0, 0.0, 0.2652], ["Si", 0.25, 0.25, 0.2652], ["Si", 0.0, 0.5, 0.2652], ["Si", 0.25, 0.75, 0.2652], ["Si", 0.5, 0.0, 0.2652], ["Si", 0.75, 0.25, 0.2652], ["Si", 0.5, 0.5, 0.2652], ["Si", 0.75, 0.75, 0.2652], ["Si", 0.125, 0.375, 0.221], ["Si", 0.375, 0.125, 0.221], ["Si", 0.125, 0.875, 0.221], ["Si", 0.375, 0.625, 0.221], ["Si", 0.625, 0.375, 0.221], ["Si", 0.875, 0.125, 0.221], ["Si", 0.625, 0.875, 0.221], ["Si", 0.875, 0.625, 0.221], ["Si", 0.0, 0.25, 0.1768], ["Si", 0.25, 0.0, 0.1768], ["Si", 0.0, 0.75, 0.1768], ["Si", 0.25, 0.5, 0.1768], ["Si", 0.5, 0.25, 0.1768], ["Si", 0.75, 0.0, 0.1768], ["Si", 0.5, 0.75, 0.1768], ["Si", 0.75, 0.5, 0.1768], ["Si", 0.125, 0.125, 0.1326], ["Si", 0.375, 0.375, 0.1326], ["Si", 0.125, 0.625, 0.1326], ["Si", 0.375, 0.875, 0.1326], ["Si", 0.625, 0.125, 0.1326], ["Si", 0.875, 0.375, 0.1326], ["Si", 0.625, 0.625, 0.1326], ["Si", 0.875, 0.875, 0.1326], ["Si", 0.0077, 0.9953, 0.0894], ["Si", 0.246, 0.2525, 0.086], ["Si", 0.0012, 0.5023, 0.0864], ["Si", 0.2493, 0.7475, 0.0885], ["Si", 0.4993, 0.0023, 0.0872], ["Si", 0.7498, 0.2489, 0.0884], ["Si", 0.5057, 0.496, 0.0889], ["Si", 0.7486, 0.7486, 0.0866], ["Si", 0.1322, 0.3895, 0.0388], ["Si", 0.3645, 0.1187, 0.0417], ["Si", 0.1253, 0.8691, 0.0422], ["Si", 0.3846, 0.6266, 0.0477], ["Si", 0.6233, 0.3691, 0.0415], ["Si", 0.8855, 0.1252, 0.0486], ["Si", 0.6308, 0.8839, 0.0426], ["Si", 0.8714, 0.6201, 0.0403], ["Si", 0.9862, 0.2665, 0.0033], ["Si", 0.2687, 0.9657, 0.9955], ["Si", 0.975, 0.7712, 0.999], ["Si", 0.2907, 0.4985, 0.9966], ["Si", 0.474, 0.2602, 0.0003], ["Si", 0.7824, 0.9919, 0.0017], ["Si", 0.4879, 0.7687, 0.0034], ["Si", 0.7698, 0.4676, 0.9962], ["Ti", 0.2247, 0.6185, 0.6439], ["Ti", 0.3432, 0.4875, 0.7388], ["Sc", 0.3713, 0.7474, 0.8177], ["O", 0.5151, 0.4626, 0.8995], ["Ti", 0.0878, 0.8361, 0.6076], ["O", 0.6179, 0.5435, 0.6756], ["O", 0.1321, 0.9282, 0.7336], ["O", 0.7026, 0.2845, 0.6847], ["O", 0.8919, 0.7109, 0.6627], ["O", 0.5025, 0.21, 0.9513], ["O", 0.0234, 0.2037, 0.9568], ["O", 0.3559, 0.4241, 0.563], ["Ti", 0.5391, 0.6503, 0.6303], ["Sc", 0.238, 0.943, 0.8854], ["Sc", 0.585, 0.719, 0.7382], ["Sc", 0.3253, 0.162, 0.8142], ["Ti", 0.7662, 0.4482, 0.7756], ["O", 0.237, 0.7178, 0.4902], ["O", 0.0095, 0.769, 0.56], ["O", 0.4553, 0.6129, 0.7729], ["Ti", 0.6831, 0.1877, 0.8287], ["O", 0.9329, 0.355, 0.8964], ["Ti", 0.4999, 0.976, 0.784], ["O", 0.7655, 0.0439, 0.8217], ["Ti", 0.6717, 0.5233, 0.8908], ["O", 0.7039, 0.2446, 0.8814], ["O", 0.9199, 0.4325, 0.7981], ["O", 0.7808, 0.7832, 0.4883], ["Sc", 0.7942, 0.9607, 0.7587], ["O", 0.2287, 0.7561, 0.7813], ["O", 0.0231, 0.7226, 0.9519], ["O", 0.5325, 0.3235, 0.6204], ["O", 0.8618, 0.3467, 0.9852], ["O", 0.7257, 0.2203, 0.4854], ["Sc", 0.4097, 0.3194, 0.9135], ["Ti", 0.6624, 0.4204, 0.6405], ["O", 0.0734, 0.2451, 0.5701], ["O", 0.1219, 0.1214, 0.4565], ["O", 0.5266, 0.0462, 0.4799], ["O", 0.0908, 0.5693, 0.8661], ["O", 0.1151, 0.5018, 0.6387], ["O", 0.9611, 0.9725, 0.4917], ["O", 0.4051, 0.1265, 0.7513], ["Ti", 0.4398, 0.1821, 0.6098], ["O", 0.596, 0.8368, 0.7988], ["O", 0.9845, 0.0248, 0.7881], ["O", 0.7314, 0.5089, 0.9467], ["O", 0.5077, 0.7879, 0.5898], ["O", 0.4361, 0.869, 0.7391], ["Ti", 0.8647, 0.6579, 0.7164], ["O", 0.3428, 0.7941, 0.8814], ["O", 0.9465, 0.1041, 0.8825], ["O", 0.8755, 0.8798, 0.9877], ["O", 0.1993, 0.9635, 0.5927], ["Sc", 0.8635, 0.874, 0.5322], ["Ti", 0.0404, 0.0732, 0.7336], ["O", 0.8291, 0.42, 0.63], ["O", 0.9978, 0.691, 0.7453], ["O", 0.8462, 0.5997, 0.8672], ["O", 0.2395, 0.7308, 0.5904], ["O", 0.3732, 0.3305, 0.8422], ["O", 0.8388, 0.8485, 0.8812], ["O", 0.1372, 0.7616, 0.6611], ["O", 0.7061, 0.0084, 0.5461], ["O", 0.2852, 0.3542, 0.7048], ["Ti", 0.2913, 0.1893, 0.7101], ["O", 0.6085, 0.5236, 0.5902], ["O", 0.3779, 0.375, 0.983], ["O", 0.8777, 0.3824, 0.4564], ["O", 0.1859, 0.1892, 0.7647], ["O", 0.6718, 0.4515, 0.8309], ["Ti", 0.227, 0.4531, 0.8546], ["Ti", 0.6329, 0.9144, 0.5908], ["O", 0.5325, 0.7002, 0.9599], ["O", 0.5279, 0.1333, 0.8191], ["O", 0.2849, 0.6166, 0.7038], ["Sc", 0.5138, 0.9582, 0.684], ["O", 0.6216, 0.038, 0.7381], ["Ti", 0.6213, 0.129, 0.5157], ["O", 0.899, 0.0143, 0.7071], ["O", 0.1192, 0.4656, 0.5533], ["O", 0.752, 0.0732, 0.9591], ["O", 0.5177, 0.455, 0.496], ["Sc", 0.9862, 0.726, 0.8919], ["O", 0.9684, 0.2491, 0.7318], ["O", 0.3504, 0.8862, 0.6579], ["O", 0.1633, 0.1164, 0.6825], ["O", 0.555, 0.7672, 0.6755], ["O", 0.3798, 0.8662, 0.9886], ["O", 0.8706, 0.8325, 0.801], ["O", 0.9826, 0.2555, 0.6465], ["Sc", 0.4182, 0.6504, 0.9142], ["O", 0.0713, 0.8707, 0.8562], ["O", 0.4621, 0.0156, 0.592], ["Sc", 0.0948, 0.2274, 0.896], ["Ti", 0.9573, 0.4656, 0.8567], ["O", 0.6024, 0.665, 0.8721], ["Sc", 0.5733, 0.2274, 0.732], ["O", 0.7283, 0.6153, 0.7681], ["Sc", 0.0603, 0.8293, 0.7843], ["O", 0.2883, 0.5752, 0.9515], ["O", 0.484, 0.3846, 0.7564], ["Sc", 0.0012, 0.3968, 0.6028], ["O", 0.3637, 0.9601, 0.8182], ["Sc", 0.2584, 0.8044, 0.7159], ["Sc", 0.7386, 0.747, 0.8354], ["O", 0.3937, 0.5884, 0.6316], ["Ti", 0.5112, 0.4114, 0.5538], ["O", 0.2262, 0.3674, 0.9058], ["Sc", 0.1006, 0.1208, 0.6182], ["O", 0.3769, 0.8778, 0.4538], ["O", 0.2836, 0.2139, 0.5991], ["O", 0.7672, 0.8234, 0.5938], ["O", 0.8549, 0.4695, 0.7177], ["O", 0.4393, 0.144, 0.6716], ["Ti", 0.8719, 0.3175, 0.6866], ["O", 0.5258, 0.232, 0.5492], ["O", 0.233, 0.4647, 0.7818], ["Ti", 0.2144, 0.3276, 0.5485], ["O", 0.6265, 0.6291, 0.4553], ["O", 0.2198, 0.9934, 0.9465], ["O", 0.9806, 0.9626, 0.6223], ["Ti", 0.9139, 0.9713, 0.8494], ["Sc", 0.8313, 0.2037, 0.927], ["Sc", 0.4875, 0.4673, 0.8192], ["O", 0.253, 0.2879, 0.4927], ["O", 0.758, 0.8104, 0.7206], ["O", 0.017, 0.5717, 0.4818], ["Sc", 0.1184, 0.6412, 0.5273], ["O", 0.3507, 0.5734, 0.8501], ["O", 0.2288, 0.1227, 0.8675], ["O", 0.0995, 0.3389, 0.8364], ["Ti", 0.3486, 0.875, 0.6007], ["Sc", 0.0843, 0.3469, 0.771], ["O", 0.664, 0.9792, 0.6447], ["O", 0.7115, 0.2765, 0.7749], ["Sc", 0.8315, 0.8838, 0.658]]}, "definitions": "The barrier for holes is the channel's valence edge less the insulator's, and that for electrons is the insulator's conduction edge less the channel's. By our own rule, the glass's valence edge passes over one filled level for every 20 anions, which in oxides usually puts it 0.2 to 0.7 eV under the highest, and with nitrogen can put it further. Its conduction edge passes over up to as many empty levels that are spread over fewer than ten atoms.", "run_times": ["r²SCAN and HSE06 on the channel's crystal in our DFT code (8 atoms): 26 s on 16 vCPUs (Intel Xeon).", "melt, quench and vibrations of the glass with PET-MAD, 6 runs (110 atoms): 2,311 to 3,301 s each on 4 vCPUs (AMD EPYC).", "r²SCAN relaxation of the glass in our DFT code, 6 runs (110 atoms): 186 to 826 s each on 16 vCPUs (AMD EPYC, Intel Xeon).", "levels of the glass in our DFT code, once with HSE06 and twice with dielectric-dependent PBE0, 6 runs (110 atoms): 238 to 871 s each on 16 vCPUs (AMD EPYC, Intel Xeon).", "melt and quench of the insulator on the channel with PET-MAD, 10 runs (225 atoms): 1,174 to 2,610 s each on 16 vCPUs (AMD EPYC).", "r²SCAN relaxation of the stack in our DFT code, 10 runs (225 atoms): 157 to 649 s each on 16 vCPUs (AMD EPYC, Intel Xeon)."]}